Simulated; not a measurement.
{"formula": "Zr2TiSnO8", "space_group": "P2", "property": "Mössbauer parameters", "of": {"nucleus": "119Sn"}, "method": {"name": "r²SCAN", "program": "dft", "known_error": "In our tests its isomer shifts missed 27 measured ones by 0.12 mm/s on average, and its splittings were typically a quarter off, and too large for tin(II)."}, "notes": ["The parameters are for atoms at rest. Velocities are for the γ ray of 23.87 keV. The splitting has the sign of eQVzz, for the excited level's tabulated quadrupole moment Q of −132 mb (Stone, IAEA, INDC(NDS)-0833, 2021).", "The isomer shift is against CaSnO₃ or SnO₂, from the density at the nucleus by a straight line that is fitted to the measured shifts of 27 sites. How well it ranks similar crystals hasn't been tested.", "Spin–orbit coupling is left out, which can move the gradients at and beside Sn. In our tests it moved some heavy elements' by next to nothing, and Bi's in Bi₂Se₃ by over half.", "The remaining notes are on the crystal's structure and ground state.", "In a wide-gap oxide of Ti, V, Nb, Ta, Mo or W, the gap in r²SCAN is typically 0 to 15% below the measured edge of absorption, by our tests."], "structure": {"cell": {"a": 4.824, "b": 5.693, "c": 5.15, "beta": 90.73}, "sites": [["Zr", "1a", 0, 0, 0], ["Zr", "1d", 0.5, 0.1359, 0.5], ["Ti", "1b", 0, 0.6456, 0.5], ["Sn", "1c", 0.5, 0.5064, 0], ["O", "2e", 0.2189, 0.9277, 0.6696], ["O", "2e", 0.2297, 0.7189, 0.1882], ["O", "2e", 0.2558, 0.4471, 0.6658], ["O", "2e", 0.2825, 0.2262, 0.1675]], "relaxed_in": "r²SCAN", "starting_structure": "a calculated one from the Materials Project"}, "values": {"sites": {"Sn": {"isomer_shift_mm_per_s": 0.1, "quadrupole_splitting_mm_per_s": 0.49, "Vzz_1e21_V_per_m2": -5.89, "asymmetry": 0.09, "Vzz_axis": "at 37° to its shortest bond (to O)"}}}, "ground_state": {"method": "r²SCAN", "program": "dft", "energy_above_hull_meV_per_atom": 52, "magnetic_order": "none"}, "notes_on_the_results": {"notes": ["By Löwdin's projections, Sn's valence shell holds 0.82 s and 1.45 p electrons, of which the p orbital along the axis of Vzz holds 0.49 electrons, and the two across it 0.48 each on average. These counts move charge from anions to cations, so they compare only between sites with like neighbours, and to about 0.03 electron. In our tests an imbalance of under 0.2 electron followed the gradient poorly. In a few test crystals an s electron was worth about +3.6 mm/s of shift, and a p electron −0.4."]}, "run_times": {"this_property": ["r²SCAN single point with electric field gradients (12 atoms, 256 k-points): 24 s on 4 vCPUs (AMD EPYC).", "r²SCAN single point (12 atoms, 256 k-points): 28 s on 4 vCPUs (AMD EPYC).", "Together these used 3.5 vCPU-minutes."]}}